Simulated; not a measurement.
{"formula": "PrCr2B6", "space_group": "Immm", "property": "relaxed structure and formation energy", "method": {"name": "r²SCAN", "program": "our DFT code", "known_error": "On magnetic metals in our tests, it missed measured formation enthalpies by 0.08 eV per atom and volumes by 2% on average. Its competing phases and elements may have used one too. Put on one zero, their energies agreed within 0.13 meV per atom in nine of ten, but about one magnetic run in fifty ended in another state."}, "notes": ["A learned potential took the relaxation's first steps, and DFT finished it. No distortion of lower symmetry was looked for, except any that an order of spins or orbitals brings, so the crystal may be unstable against one.", "The hull is built from a list of measured and predicted phases of these elements, in the same method. Most of those were relaxed by a learned potential and then loosely by DFT, which in a few left the potential's cell as it was.", "The states at the Fermi level are averaged over about 0.1 eV.", "A label such as B1 counts that element's sites, in the structure's order.", "Our list of phases has no other structure of this formula, so none was compared.", "Pr is calculated as trivalent, with its 4f electrons held in the core, so their moment and levels are left out. Its PAW file is pslibrary's, regenerated with an added f projector that was set by agreement with VASP.", "Holding 4f in the core leaves false steps in formation energy from one lanthanide to the next. The energy above the hull mostly cancels these steps. r²SCAN puts the magnetic metals Cr, Fe and Co too low in energy beside many of their compounds, so one that has been made can seem unstable, most of all where that element is among its competing phases. In our tests, the formation energies of CoSb, Co₂P, Zr₂Co, HfCo₂, FeGe, FeSi and Cr₃Si lay about 0.1 to 0.2 eV per atom above measured ones, but those of Pt's alloys with Cr or Fe (CrPt₃, FePt, FePt₃ and Fe₃Pt) lay about as far below. A frozen 4f shell overstates the lanthanides' contraction. In our r²SCAN tests against measured cells, insulators' volumes were typically 2% too large with Pr or Nd and 1 to 2% too small with Dy to Tm, against 0.5% too large with Y, La or Lu.", "r²SCAN can give a metal moments that are too large, or that the real one lacks, and can choose the wrong order."], "structure": {"cell": {"a": 3.126, "b": 6.643, "c": 8.335}, "sites": [["Pr", "2a", 0, 0, 0], ["Cr", "4j", 0.5, 0, 0.3453], ["B", "4h", 0, 0.1374, 0.5], ["B", "8l", 0, 0.2337, 0.3022]], "relaxed_in": "r²SCAN", "before_relaxation": {"source": "a calculated one from the Materials Project", "space_group": "Immm", "cell": {"a": 3.112, "b": 6.593, "c": 8.36}, "sites": [["Pr", "2a", 0, 0, 0], ["Cr", "4j", 0.5, 0, 0.3461], ["B", "4h", 0, 0.1384, 0.5], ["B", "8l", 0, 0.2348, 0.3022]]}}, "values": {"formation_energy_eV_per_atom": -0.497, "energy_above_hull_meV_per_atom": 27, "band_gap_eV": 0.0, "states_at_fermi_level_per_eV_per_atom": 0.33, "unenhanced_sommerfeld_coefficient_mJ_per_K2_per_mol_of_atoms": 0.77, "density_g_per_cm3": 5.94, "volume_Å3_per_atom": 9.62, "magnetic_order_without_4f_moments": "antiferromagnetic", "kind_of_order_is_decided_in_this_method": true, "net_moment_without_4f_moments_μB_per_formula_unit": 0.0, "dimensions_of_bonding": 3, "is_polar": false, "nearest_neighbours_Å": {"B–B": 1.77, "Cr–B": 2.15, "Pr–B": 2.87}, "neighbours": {"Pr": "16 B (4 at 2.87, 8 at 2.88 and 4 at 2.96 Å), 2 Pr at 3.13 Å and 4 Cr at 3.28 Å", "Cr": "10 B (2 at 2.15, 4 at 2.22 and 4 at 2.23 Å), 1 Cr at 2.58 Å and 2 Pr at 3.28 Å [2 more Cr at 3.13 Å]", "B1": "3 B (2 at 1.77 and 1 at 1.83 Å), 4 Cr at 2.22 Å and 2 Pr at 2.87 Å", "B2": "3 B (1 at 1.77 and 2 at 1.80 Å), 3 Cr (1 at 2.15 and 2 at 2.23 Å) and 3 Pr (2 at 2.88 and 1 at 2.96 Å)"}, "lowest_mixture_of_other_formulas": [{"formula": "PrB4", "space_group": "P4/mbm", "share_of_atoms": 0.556, "formation_energy_eV_per_atom": -0.604, "structure_is_from": "the Materials Project"}, {"formula": "CrB", "space_group": "I4_1/amd", "share_of_atoms": 0.444, "formation_energy_eV_per_atom": -0.424, "structure_is_from": "the Materials Project"}], "energy_above_that_mixture_meV_per_atom": 27}, "notes_on_the_results": {"notes": ["The formation energy is relative to double hcp Pr, antiferromagnetic bcc Cr and α-rhombohedral B.", "The relaxed crystal is itself among the listed phases, one from the Materials Project, and the Materials Project or the COD lists a sample in its space group."]}, "run_times": {"relaxation_and_ground_state": ["The learned potential PET-OMat, first guess at the structure, which DFT may not use (9 atoms): 10 s on 4 vCPUs (AMD EPYC).", "Our DFT code, r²SCAN single point, 8 runs (9 atoms): from 10 s (640 k-points, light settings) to 28 s (640 k-points, spin-polarised, light settings) on 4 vCPUs (AMD EPYC), summing to 2.3 min.", "Our DFT code, r²SCAN single point, 13 runs (spin-polarised): from 11 s (9 atoms, 1,152 k-points) to 31 s (18 atoms, 504 k-points) on 16 vCPUs (AMD EPYC), summing to 3.1 min.", "Our DFT code, r²SCAN relaxation, 8 runs: from 7 s (9 atoms, 432 k-points, 5 steps) to 31 s (18 atoms, 245 k-points, spin-polarised, 7 steps) on 16 vCPUs (AMD EPYC), summing to 2.3 min.", "Our DFT code, r²SCAN single point, 2 runs (18 atoms, spin-polarised, light settings): 27 s (320 k-points) and 71 s (288 k-points) on 16 vCPUs (AMD EPYC).", "Our DFT code, r²SCAN relaxation, 2 runs (9 atoms, 432 k-points, spin-polarised, 5 steps): 88 to 89 s each on 16 vCPUs (AMD EPYC).", "Our DFT code, r²SCAN single point with band energies (18 atoms, 504 k-points, bands at 349 k-points, spin-polarised): 41 s on 16 vCPUs (AMD EPYC).", "Together these used 3.0 vCPU-hours."]}}